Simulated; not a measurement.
{"what": "Modifying a surface, as before an etch: added HF, on GaN(10-10), with one OH on each top Ga and one H on each top N", "coverage": "2 HF molecules in the cell, which is 2.0 per nm², or 1/3 for each (1×1) cell of the unreconstructed face", "series": "The coverage changes, through 1, 2, 4, 6 and 8 in the cell.", "method": "Plane-wave PAW DFT in our DFT code, with a smooth cutoff centred on 570 eV, a Γ-centred 2×2 mesh, a dipole correction, and Gaussian smearing of 0.02 eV, extrapolated to zero. Slabs and gases were relaxed in r²SCAN+rVV10. RPBE, rev-vdW-DF2 and HSE06 are single points on the r²SCAN+rVV10 structures and lattice, and of those only rev-vdW-DF2 has dispersion. The cell keeps the untreated lattice, so a modified layer can be strained. Energies have no zero-point, thermal or spin–orbit terms, and none is a barrier. Each slab's energy had a search for lower electronic states, spin-polarised ones included (a lighter one in HSE06). Each gas is the lowest of a few shapes, in each functional's own lowest spin, which needn't be the measured ground state.", "starting_surface": "Ga₄₈H₂₄N₄₈O₁₂, over 98.6 Å². The slab was cut from the bulk crystal, with 4 bilayers and the same ending on its back. That and the lowest 2 bilayers are held. The best arrangements from annealing with the learned potential PET-MAD-S were at most 0.01 eV lower in DFT.", "search": "Basin hopping with short anneals, on the learned potentials PET-MAD-XS and PET-MAD-S (1.6), which have no spin, tried 5,085 structures, with the added atoms on the surface, in its bonds and beneath it. The lowest structures at a neighbouring coverage (after a further search) and with other added elements were also tried here, first on a learned potential. The structure shown was missed by this coverage's own search, and found by a further search from a neighbouring coverage's lowest. The surface's own atoms could move, but none was added or lost. A structure didn't count if a molecule had come off (but for a hydride that hydrogen bonds hold), if two like added atoms had bonded, if one lay among the held atoms, or if it stood over 6 Å above the starting top. DFT calculated 24 of them and relaxed 22, with PET-MAD-S choosing the optimiser's steps. The lowest in this cell needn't be the real surface's form, nor one that it can reach.", "known_errors": "This surface's values haven't been checked against measurements. On elemental metals, r²SCAN+rVV10 overbound 14 measured adatoms by a mean 12% of their bonds (0.41 eV), and RPBE erred by 5%. Against nine measured enthalpies of reactions among main-group gases, the bare electronic energies were off by a mean 2% (0.16 eV) in r²SCAN+rVV10, 8% in RPBE, 5% in rev-vdW-DF2 and 2% in HSE06. Against four of tungsten's fluorides, which also lack spin–orbit coupling, r²SCAN+rVV10 overbound by a mean 7% (0.9 eV). Removal energies haven't been checked against measurements, and aren't etch rates. They can jump by several eV between coverages, with how well the hole heals. Of about 1,600 whose remaining atoms another calculation also reached, a fifth were over 10% lower with the rest in its lowest known form. RPBE's removal energies can be far below the others'. In one test each on Si, TiN and HfO₂, relaxing the slabs in RPBE at its own volume raised them by 1, 5 and 19% (up to 0.65 eV), which closed under a fifth of that difference. A second search, twice as hard and from another seed, ended over 0.05 eV a cell above or below the first in 3 of 78 plain overlayers, and in 33 of 76 rebuilt layers. Those 33 differed by a median 3% of the mean reaction energy (0.04 eV), and four by over 10%. On the same structures and one k-point, VASP differed from our DFT code by a mean 0.7% in both 173 reaction energies (0.01 eV) and 100 removal energies (0.03 eV). Lower structures can still have been missed. A rebuilt layer's shift of levels depends on the structure that its search ended in, which all the methods share. In 76 such layers a second search moved it by a mean 22% (0.24 eV) in r²SCAN+rVV10, and by up to 2 eV, with a change of sign. It moved 78 plain overlayers' shifts by a mean 4%, and seven of those by 0.05 to 0.5 eV.", "lowest_structure_in_r²SCAN+rVV10": "Back bonds broken in the cell: 6 (6 of them to the starting surface's bridging OH, NHₓ or F). Added atoms that lie beneath a neighbour, other than H on N, O or a halogen: 0. Still whole: 0 of the 2 HF. New bonds among the surface's own atoms: 1 Ga–N. Formed, and still on the surface: 2 NH₃ (1 bonded to an atom of the surface).", "reaction_energies_eV (negative is downhill)": [{"reaction": "HF(g) → HF(surface, split or whole)", "mean_from_the_starting_surface": {"r²SCAN+rVV10": -1.39, "RPBE": -0.86, "rev-vdW-DF2": -1.2, "HSE06": -1.05}, "methods_on_its_sign": "they agree", "mean_from_1_to_2_in_the_cell": {"r²SCAN+rVV10": -1.48, "RPBE": -0.71, "rev-vdW-DF2": -1.23, "HSE06": -1.07}}], "taking_off_an_atom": {"about": "The energy to take one atom of the surface into the gas, alone or with ligands from within 5 Å. PET-MAD-S ranked up to 12 unlike atoms that have enough within that reach, mostly with only their own and the nearest others, and DFT relaxed what the easiest of those left behind. That had no further search, so each value is an upper bound on its reaction's energy in this cell. A lone atom was taken from a modified site. Bonds and moves are net changes, since a like atom can drop into the hole. Only these products were tried.", "from_this_surface": [{"leaves_as": "NH₃(g)", "its_unpaired_electrons_in_r²SCAN+rVV10": 0, "energy_eV": {"r²SCAN+rVV10": 0.94, "RPBE": 0.42, "rev-vdW-DF2": 0.87, "HSE06": 0.67}, "methods_on_the_sign": "they agree", "its_ligands": "It had 3 of its 3 ligands already.", "atoms_tried": 6, "largest_move_of_the_rest_Å": 0.33}]}, "the_modified_layer": {"about": "All in r²SCAN+rVV10, as means over each group. For the surface's own atoms, two numbers are the values before and after the modification. Bonds are judged by distance. A back bond joins two of the starting surface's atoms, other than H and terminal groups, and counts as broken once it's 25% longer or another atom has gone into it. ICOHP (more negative for a stronger covalent bond, and not a bond energy) and the bond order ICOBI come from our DFT code's own, still provisional projection, and compare only between bonds of the same elements. Bader's charges are left out where their basins are in doubt. Löwdin's depend on the projection, and show only trends. The starting surface already has atoms like the added ones, so which count as added, here and in the structure, goes only by matching their places, and differs from the net change. That also counts any contact that has only slipped across our limit for a bond, with hardly a move.", "added_atoms": [{"atoms": "1 F, bonded to 1 Ga", "height_over_those_Å": 1.46, "Bader_charge_e": -0.78, "Löwdin_charge_e": -0.53, "F–Ga": {"length_Å": 1.837, "ICOHP_eV": -5.95, "ICOBI": 0.53}}, {"atoms": "1 F, bonded to 2 Ga", "height_over_those_Å": 1.28, "Bader_charge_e": -0.8, "Löwdin_charge_e": -0.53, "F–Ga": {"length_Å": 2.05, "range_Å": [1.94, 2.16], "ICOHP_eV": -3.48, "ICOBI": 0.3}}, {"atoms": "2 H, bonded to 1 N", "height_over_those_Å": 0.57, "Bader_charge_e": 0.42, "Löwdin_charge_e": 0.33, "H–N": {"length_Å": 1.023, "ICOHP_eV": -8.89, "ICOBI": 0.84}}], "net_change_in_the_count_of_H_atoms, by_their_bonds_to_atoms_other_than_H": {"H on N": 4, "H on O": -2}, "lowest_and_highest_added_atom_over_the_starting_top_Å": [-0.74, 1.42], "mean_distance_to_the_nearest_like_added_atom_Å": {"F": 2.54, "H": 3.83}, "the_surface's_atoms": [{"atoms": "1 Ga, bonded to 1 F of the added atoms", "rise_Å": 0.11, "Bader_charge_e": [1.75, 1.77], "change_of_Löwdin_charge_e": 0.01, "back_bonds_an_atom": {"before": 3.0, "kept": 3.0, "new": {"N": 1.0}}, "kept_back_bonds": {"to": "N", "length_Å": [1.946, 1.973], "ICOHP_eV": [-5.52, -5.37], "ICOBI": [0.641, 0.632]}}, {"atoms": "1 Ga, bonded to 2 F of the added atoms", "rise_Å": 0.16, "Bader_charge_e": [1.75, 1.94], "change_of_Löwdin_charge_e": 0.16, "back_bonds_an_atom": {"before": 3.0, "kept": 2.0, "broken": 1.0}, "kept_back_bonds": {"to": "N", "length_Å": [1.943, 2.01], "ICOHP_eV": [-5.53, -4.86], "ICOBI": [0.648, 0.565]}}, {"atoms": "2 lifted N, bonded to 1 H of the added atoms", "rise_Å": 2.32, "Bader_charge_e": [-1.51, -1.19], "change_of_Löwdin_charge_e": 0.08, "back_bonds_an_atom": {"before": 3.0, "kept": 0.0, "broken": 3.0, "new": {"Ga": 0.5}}}], "broken_back_bonds_in_the_cell": 6, "held_by_hydrogen_bonds_alone": {"NH₃": 1}}, "levels_eV": {"about": "The edges are the highest filled and lowest empty levels on the mesh, from the vacuum over the top face. The whole slab's are often states of its untreated back, so the upper half's take only levels with a third or more of their weight above about the starting slab's middle, and can jump by 1 eV or more as a level crosses that share. They are a thin slab's, which may be surface states, and aren't the bulk's ionisation energy or electron affinity.", "edges": {"r²SCAN+rVV10": {"before": {"whole_slab": [-6.52, -3.6], "upper_half": [-6.52, -3.6]}, "after": {"whole_slab": [-6.05, -3.16], "upper_half": [-6.05, -3.16]}}, "HSE06": {"before": {"whole_slab": [-7.1, -3.27], "upper_half": [-7.1, -3.27]}, "after": {"whole_slab": [-6.63, -2.83], "upper_half": [-6.63, -2.83]}}}, "rise_of_the_vacuum_level_over_the_held_atoms'_potential": {"r²SCAN+rVV10": -0.49, "RPBE": -0.48, "rev-vdW-DF2": -0.47, "HSE06": -0.49}}, "other_structures": {"others_that_r²SCAN+rVV10_relaxed_to_within_0.01_to_0.2_eV_a_cell": 1, "some_with_other_sites_or_bonds (which needn't be the next lowest)": [{"r²SCAN+rVV10_energy_above_this_one_eV_a_cell": 0.47, "added_atoms": "2 F bonded to 1 Ga; 1 H bonded to 1 N; 1 H bonded to 1 O. Broken bonds of the surface's own: 5. New ones: 1."}, {"r²SCAN+rVV10_energy_above_this_one_eV_a_cell": 0.79, "added_atoms": "2 F bonded to 1 Ga; 2 H bonded to 1 O. Broken bonds of the surface's own: 0."}, {"r²SCAN+rVV10_energy_above_this_one_eV_a_cell": 0.97, "added_atoms": "1 F bonded to 1 H; 1 F bonded to 2 Ga; 1 H bonded to 1 F and 1 O; 1 H bonded to 1 O. Broken bonds of the surface's own: 0."}]}, "structure": {"about": "Relaxed in r²SCAN+rVV10, in Cartesian Å, and without its 90 deepest atoms.", "cell": [[10.845, 0.0, 0.0], [-4.937, 9.095, 0.0], [0.0, 0.0, 33.0]], "added": ["H 0.31 6.01 16.94", "H -3.20 6.15 15.43", "F 1.48 8.75 14.99", "F -1.04 8.86 14.78"], "others": ["N 0.40 6.10 15.93", "H -2.55 7.59 15.93", "H 0.75 7.05 15.76", "H 1.17 5.48 15.68", "H -1.51 6.40 15.55", "H 8.10 0.62 15.51", "H 2.72 3.57 15.46", "H -0.18 2.01 15.42", "H 5.22 5.04 15.41", "N -2.42 6.81 15.30", "O 3.17 4.35 15.13", "O 6.04 5.41 15.04", "O 0.60 2.42 15.03", "O 8.83 1.05 15.03", "H -0.76 4.99 14.27", "H 7.08 3.52 14.24", "H 4.63 8.09 14.24", "H 1.53 0.60 14.21", "Ga 0.42 9.08 13.53", "Ga -2.24 7.63 13.47", "Ga 8.22 1.47 13.36", "Ga 0.19 2.97 13.34", "Ga 5.75 6.04 13.34", "Ga 2.96 4.54 13.34", "N 7.29 3.20 13.29", "N 4.79 7.74 13.29", "N -0.72 4.70 13.29", "N 1.69 0.19 13.28", "O 4.54 1.69 13.12", "O 2.05 6.20 13.11", "N -3.38 6.29 12.48", "N -0.58 7.75 12.46", "Ga -2.47 4.57 12.44", "N 7.07 0.21 12.44", "N 1.88 3.22 12.42", "N 4.64 4.74 12.41", "Ga 3.07 7.62 12.41", "Ga 2.80 1.52 12.41", "Ga 10.82 0.01 12.41", "N 9.90 1.71 12.40", "Ga 0.32 6.06 12.39", "Ga 5.59 3.05 12.38"]}, "run_times": ["r²SCAN+rVV10 relaxation of the starting surface in our DFT code, with other functionals' single points (132 atoms): 1,837 s on 16 vCPUs (Intel Xeon).", "r²SCAN+rVV10 relaxations of a gas in our DFT code, with other functionals' single points, 2 runs (2 to 4 atoms): 56 to 1,851 s each on 8 vCPUs (AMD EPYC).", "relaxations with the treatment undone, on the learned potential PET-MAD-S (1.6): 82 s on 16 vCPUs (AMD EPYC 9755).", "HSE06 single points in our DFT code, from r²SCAN+rVV10's states, 2 runs (132 to 136 atoms): 40 to 67 s each on one H100.", "basin hopping on the learned potentials PET-MAD-XS and PET-MAD-S (1.6), 5 runs (136 atoms): 1,191 to 2,220 s each on 16 vCPUs (AMD EPYC, Intel Xeon).", "r²SCAN+rVV10 relaxations of a coverage's candidates in our DFT code, with other functionals' single points, 3 runs (136 atoms): 827 to 2,463 s each on 16 vCPUs (AMD EPYC, Intel Xeon 6975P-C).", "relaxations with a learned potential, and not DFT, 4 runs (136 atoms): 2 to 3 s each on one shared H100.", "r²SCAN+rVV10 relaxations of the surfaces that products leave behind, in our DFT code, with other functionals' single points (132 atoms): 976 s on 16 vCPUs (Intel Xeon 6975P-C)."]}